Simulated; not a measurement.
{"formula": "AgTiF6", "space_group": "P-1", "property": "surface energy and band edges", "of": {"face": "(1 0 -1)", "termination": "half a plane of Ag, with F at 0.58 Å beneath it as cut"}, "method": {"name": "r²SCAN on a slab, with HSE06 for the band edges that are marked so", "program": "dft", "known_error": "Magnets with a gap are untested, and on ten faces of other crystals ionisation energies were on average 0.8 eV too low in r²SCAN and 0.4 eV off in HSE06, and up to 1.7 and 1.1 too low."}, "notes": ["The slab was started in the crystal's magnetic order, and no other was tried at the face.", "The moments are sizes, for each element's outermost atoms, however deep those lie. Each is within a sphere whose radius is about 0.4 of its atom's shortest bond, so a change in that bond at the face changes the value by that alone.", "The cut leaves half of one plane on each side, and a face that ends in a whole plane can have very different values.", "The cut breaks 11.6 Ag–F (2.11 to 2.46 Å) bonds per nm², for the two new faces together.", "The slab's atoms weren't shaken in DFT, so any distortion that orders the orbitals at the face may have been missed. In our tests with a U on six faces whose ions have a choice of orbitals, shaking lowered two surface energies, by 12 and 23%.", "The slab is bare and stoichiometric. A learned potential (PET-OMat) chose its cut and starting positions, from which r²SCAN relaxed it, with its middle held. A reconstruction may have been missed.", "The remaining notes are on the crystal's structure and ground state.", "r²SCAN can choose the wrong magnetic order, or give one to a crystal that really has none."], "caution": "Some of these results are doubtful; see the notes after them.", "structure": {"cell": {"a": 5.07, "b": 5.2, "c": 5.788, "alpha": 93.59, "beta": 116.8, "gamma": 119.23}, "sites": [["Ag", "1a", 0, 0, 0], ["Ti", "1g", 0, 0.5, 0.5], ["F", "2i", 0.1271, 0.3988, 0.2635], ["F", "2i", 0.1506, 0.2946, 0.7118], ["F", "2i", 0.474, 0.8818, 0.7291]], "relaxed_in": "r²SCAN", "starting_structure": "a measured one from the Crystallography Open Database", "slab": {"atoms": 160, "thickness_A": 21.4, "surface_cell": {"a": 9.45, "b": 11.0, "gamma": 96.3}}}, "values": {"surface_energy_J_per_m2": 0.27, "ionisation_energy_eV": 8.8, "electron_affinity_eV": 7.75, "ionisation_energy_hse06_eV": 10.1, "electron_affinity_hse06_eV": 7.16, "gap_at_face_eV": 1.05, "tensile_surface_stress_averaged_over_directions_N_per_m": -0.4, "outer_atoms_move_out_from_slab_middle_A": {"Ag": {"least": -1.41, "greatest": -1.29}}, "moment_within_spheres_of_topmost_atoms_μB": {"Ag": 0.56}, "their_moment_within_spheres_in_the_crystal_μB": {"Ag": 0.61}}, "ground_state": {"method": "r²SCAN", "program": "dft", "energy_above_hull_meV_per_atom": 0, "magnetic_order": "antiferromagnetic"}, "notes_on_the_results": {"notes": ["Those differ slightly, which adds to the error of any difference between the runs, and can by itself fail a check.", "Relaxing moves Ag atoms by up to 1.5 Å, so the values are of a face that has rearranged, and may no longer end as it was cut.", "The remaining notes are on the crystal's structure and ground state.", "Without a U, the gap in r²SCAN of a compound with moments on an open d shell can be several times too narrow."]}, "run_times": {"this_property": ["The learned potential PET-OMat, first guess at the structure, which DFT may not use (16 atoms): 13 s on 4 vCPUs (Intel Xeon).", "The learned potential PET-OMat, screening and relaxations of candidate slabs, 4 runs: from 3.2 min (at most 96 atoms, 1 face) to 7.9 min (at most 96 atoms, 13 faces) on 16 vCPUs, summing to 19 min.", "r²SCAN relaxation in a fixed cell, 5 runs (spin-polarised, cell with vacuum): from 46 s (80 atoms, 6 k-points, 5 steps) to 7.7 min (160 atoms, 9 k-points, 8 steps) on 16 vCPUs, summing to 18 min.", "r²SCAN single point, 12 runs (spin-polarised): from 6 s (16 atoms, 56 k-points) to 5.9 min (96 atoms, 12 k-points, cell with vacuum) on 16 vCPUs, summing to 22 min.", "r²SCAN single point with band energies, 3 runs (spin-polarised, cell with vacuum): from 2.0 min (80 atoms, 8 k-points, bands at 22 k-points) to 8.9 min (160 atoms, 12 k-points, bands at 17 k-points) on 16 vCPUs (AMD EPYC), summing to 18 min.", "r²SCAN single point with band energies (16 atoms, 32 k-points, bands at 1 k-point, spin-polarised): 33 s on 4 vCPUs (Intel Xeon).", "HSE06 single point with band energies (16 atoms, 32 k-points, bands at 1 k-point, spin-polarised): 55 s on 16 vCPUs (Intel Xeon).", "HSE06 single point, 3 runs (spin-polarised, cell with vacuum): from 2.5 min (48 atoms, 6 k-points) to 11 min (96 atoms, 4 k-points) on 16 vCPUs, summing to 22 min.", "r²SCAN relaxation in a fixed cell (96 atoms, 4 k-points, spin-polarised, cell with vacuum, 12 steps): 26 min on 16 vCPUs (AMD EPYC).", "Together these used 34 vCPU-hours.", "These runs were for 3 cuts of its faces together."]}}